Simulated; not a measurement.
{"formula": "LiNiPO4", "space_group": "Pnma", "property": "relaxed structure and ground state", "method": {"name": "revPBE+D3", "program": "dft", "in_general": "The crystal is relaxed with density functional theory in a plane-wave PAW code, using revPBE+D3, with spin. That is revPBE, a GGA functional, with the D3(BJ) correction for dispersion forces. DFT starts from a learned potential's guess (PET-MAD or PET-OMat) where that lies near the starting structure, and from the starting structure too where the guess goes far. A few collinear magnetic orders are tried wherever a moment survives, and the relaxation keeps the starting symmetry unless such an order lowers it. All this is at 0 K, for perfectly ordered crystals, without zero-point energy, spin–orbit coupling or a Hubbard U."}, "caution": "Some of these results are doubtful; see the notes after them.", "values": {"volume_Å3_per_atom": 9.81, "density_g_per_cm3": 3.88, "formation_energy_eV_per_atom": -1.821, "band_gap_eV": 1.54, "least_direct_gap_eV": 1.59, "magnetic_order": "antiferromagnetic", "net_spin_moment_μB_per_formula_unit": 0.0, "largest_atomic_spin_moment_μB": 1.56}, "structure": {"cell": {"a": 10.023, "b": 5.853, "c": 4.682}, "sites": [["Li", "4a", 0, 0, 0], ["Ni", "4c", 0.2256, 0.25, 0.485], ["P", "4c", 0.4072, 0.25, 0.9177], ["O", "4c", 0.0511, 0.25, 0.7078], ["O", "4c", 0.4043, 0.25, 0.245], ["O", "8d", 0.1653, 0.5395, 0.2747]], "relaxed_in": "revPBE+D3", "starting_structure": "a measured one from the Crystallography Open Database", "before_relaxation": {"space_group": "Pnma", "cell": {"a": 10.032, "b": 5.854, "c": 4.677}, "sites": [["Li", "4a", 0, 0, 0], ["Ni", "4c", 0.2244, 0.25, 0.4825], ["P", "4c", 0.4057, 0.25, 0.9167], ["O", "4c", 0.0508, 0.25, 0.6978], ["O", "4c", 0.3992, 0.25, 0.2427], ["O", "8d", 0.1668, 0.5439, 0.2783]]}}, "measured": ["Measured at an unlisted temperature: a = 10.032 Å, b = 5.854 Å and c = 4.677 Å (Abrahams and Easson, Acta Crystallographica C, 1993; COD 2001689). The relaxed volume is the same. In the measured cell, the relaxed fractional coordinates put every atom within 0.06 Å of its measured place."], "notes_on_the_results": {"notes": ["Relaxed LiNiPO₄: space group Pnma, 28 atoms in the primitive cell, 9.81 Å³ per atom, 3.88 g/cm³", "Neighbours: Li has 6 O (2 at 2.07, 2 at 2.11 and 2 at 2.12 Å) [LiO₆ octahedron, angles 73 to 107°]. Ni has 6 O at 2.04 to 2.13 Å [NiO₆ octahedron, angles 71 to 111°]. P has 4 O (1 at 1.53, 1 at 1.56 and 2 at 1.58 Å). O1 has 1 P at 1.56 Å, 1 Ni at 2.04 Å and 2 Li at 2.07 Å. O2 has 1 P at 1.53 Å, 1 Ni at 2.11 Å and 2 Li at 2.12 Å. O3 has 1 P at 1.58 Å, 2 Ni at 2.05 and 2.13 Å and 1 Li at 2.11 Å. The shortest Li–Li distance is 2.93 Å, Li–Ni 3.12 Å and Ni–Ni 3.78 Å.", "Formation energy: −1.821 eV per atom, from bcc Li (space group Im-3m), ferromagnetic fcc Ni (space group Fm-3m), black P (space group Cmce; measured enthalpies usually start from red P or else from white P, which lies higher) and O₂ molecules.", "D3's coefficients for Ni aren't steady in this crystal. As its lengths go from 85% to 102%, their change moves D3's energy by 13.4 meV per atom, by the program s-dftd3. In our tests of HSE06+D3, crystals in which it moved by over 8 meV per atom typically came out 2% larger in volume than in r²SCAN+rVV10, and others 3% smaller. So this cell and its energy may be false.", "Magnetism: antiferromagnetic, with no net moment. Spins are opposed in all of the Ni–Ni pairs at 3.78 Å and in none at 4.68 Å. The spins form alternating (010) layers, 2.9 Å apart. The moments within atomic spheres, whose radii are about 0.4 of each atom's shortest bond and so grow with it, are Ni ±1.56, O1 ±0.04, O2 ±0.04 μB.", "This is the lowest state found from 15 collinear starts. On the structure relaxed from parallel spins, rougher runs with fewer k-points give the states these energies in meV per Ni, by the share of Ni–Ni pairs that are opposed: this order (all at 3.78 Å, none at 4.68 Å and none at 5.47 Å), −29; half at 3.78 Å, none at 4.68 Å and none at 5.47 Å, −21; half at 3.78 Å, all at 4.68 Å and all at 5.47 Å, −21; half at 3.78 Å, none at 4.68 Å and half at 5.47 Å, −21; parallel, 0. With each relaxed and with the full k-points, this state lies 30 meV per Ni below parallel spins. The list leaves out further states, from −21 up.", "Band gap (revPBE+D3): 1.54 eV, indirect, from Γ to the zone-boundary point k = (0, 0.5, 0.5). The least direct gap is 1.59 eV, at the zone-boundary point k = (0, 0.5, 0.5). Here k is in the reciprocal axes of the conventional cell."], "on_the_method": {"caveats": ["D3's coefficients for Ni aren't steady in this crystal. As its lengths go from 85% to 102%, their change moves D3's energy by 13.4 meV per atom, by the program s-dftd3. In our tests of HSE06+D3, crystals in which it moved by over 8 meV per atom typically came out 2% larger in volume than in r²SCAN+rVV10, and others 3% smaller. So this cell and its energy may be false.", "D3's coefficients change steeply with this crystal's size, which may have given it a false cell, energy, modulus or magnetic order."]}}, "run_times": {"this_calculation": ["The learned potential PET-OMat, first guess at the structure, which DFT may not use (28 atoms): 10 s on 4 vCPUs (AMD EPYC).", "revPBE+D3 single point, 16 runs: from 5 s (28 atoms, 24 k-points, light settings) to 21 s (56 atoms, 12 k-points, spin-polarised, light settings) on 4 vCPUs, summing to 3.3 min.", "revPBE+D3 single point, 6 runs (spin-polarised): from 7 s (56 atoms, 16 k-points, light settings) to 25 s (28 atoms, 144 k-points) on 16 vCPUs, summing to 65 s.", "revPBE+D3 relaxation, 2 runs (28 atoms, 36 k-points, spin-polarised, 6 steps): 12 to 15 s each on 16 vCPUs.", "revPBE+D3 single point with band energies, 3 runs (28 atoms, 144 k-points, spin-polarised): from 23 s (bands at 10 k-points) to 46 s (bands at 72 k-points) on 16 vCPUs (Intel Xeon), summing to 1.7 min.", "s-dftd3, D3 dispersion energies at several volumes (28 atoms): 1 s on 4 vCPUs (AMD EPYC).", "Together these used 66 vCPU-minutes."]}}